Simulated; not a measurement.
{"step": "Ge–H + H in a bond of the channel → bare Ge + H₂, in a cell of charge +1", "site": "a dangling bond on Ge, backed by two Ge and one Si", "place": "0.5 Å into the Si₀.₂₅Ge₀.₇₅ from interface 2, relaxed Si₀.₂₅Ge₀.₇₅(001) under SiO₂", "stack": "SiO₂ on relaxed Si₀.₂₅Ge₀.₇₅(001)", "series": ["H that takes the H off one passivated site (at H109, a dangling bond on Ge, backed by two Ge and one Si) in a stack of SiO₂ on relaxed Si₀.₂₅Ge₀.₇₅(001), by that H", "the step X–H + H in a bond of the channel → bare X + H₂, in a cell of charge +1 (X is the site's own atom), at the dangling bonds in a stack of SiO₂ on relaxed Si₀.₂₅Ge₀.₇₅(001)", "X–H + H in a bond of the channel → bare X + H₂, in a cell of charge +1 (X is the site's own atom), at the dangling bond that H109 leaves in a stack of SiO₂ on relaxed Si₀.₇₅Ge₀.₂₅(001), and in stacks of the same bonding, by the channel's share of Ge"], "model": "The clean cell has 212 atoms and is 11.2 × 11.2 Å in the plane. It repeats 18 Å of Si₀.₂₅Ge₀.₇₅ and 12 Å of amorphous SiO₂, with no vacuum. In the plane the Si₀.₂₅Ge₀.₇₅ has r²SCAN's lattice constant (a = 5.611 Å). The alloy is ordered, but its atoms that bond to the film's anions are all Si, and those that bear H are Ge. Its band edges are those of a 16-atom cell of another order, which in r²SCAN lay within 0.06 eV (about 10% of the gap) of the mean of six random 64-atom ones. The film is one small, fully bonded network of about 2.2 g/cm³, which stands in for the glass. The channel's atoms with one, two and three bonds to O number 5, 2 and 1 at interface 1, and 4, 3 and 2 at interface 2. The cell has the bonds of a model of SiO₂ on relaxed Si₀.₅Ge₀.₅(001). That is one of 48 networks that were annealed by switching bonds under a model of springs, with four H atoms on chosen sorts of site. The learned potential PET-MAD relaxed the lowest, and r²SCAN chose among eight for a low energy, a clean gap, a small field in the channel and a usual density. The cell was aged until 47 anneals and pushes with PET-MAD proposed nothing that r²SCAN put 0.01 eV lower. r²SCAN then relaxed its atoms and its period. A real interface has many local structures, and this is only one. The alloy's order has two planes of pure Ge and two of half Ge in turn, which a trend with depth will follow.", "method": "Plane-wave PAW DFT in our DFT code, with waves that fade out about a cutoff of 510 eV and end at 561, the one k-point (¼, ¼, ¼) and 0.01 eV of Gaussian smearing. A model of springs sketched routes for this step, with its possible partners and the sides from which they meet. A learned potential followed those, and proposed 3 routes. The meta-GGA r²SCAN took a single point at each one's top, and relaxed the ends of each, with all atoms free in a fixed lattice. It ran a climbing-image nudged elastic band of five inner images on 3 of them, and the one with about the lowest top is given, with a preference for the named bonds and for low ends. The screened hybrid HSE06 then relaxed that route's ends and band again. The values in the double range-separated hybrid HISS are single points on HSE06's structures. A charge's periodic images are removed by this study's own solution of Komsa and Pasquarello's model for layered dielectrics. A band edge is the bulk's in the same functional, lined up by the potential in its layer. Every functional's start, top and end were solved with a search for lower electronic states. This is one step at one site of one model, and another mechanism can be lower. The energies have no vibrations, tunnelling or temperature.", "known_errors": "Against 10 measured activation energies of H₂'s reaction with dangling bonds and of the H's loss, with zero-point terms, HSE06 was 0.35 eV off on average (16% of their size). That missed our marks, but beat predicting no change between like cases. The others' mean misses were: HISS 0.36 eV (17%), r²SCAN 0.39 eV (18%). At the Si and Ge of a channel, its barriers counted from H₂ in the gas were on average 0.33 eV too low (21%), and its energies to free an H atom 0.48 eV too high (18%). Some of the measured barriers count from H₂ dissolved in the oxide, which could move that first error by 0.1 eV (6%) either way. Those are all in Si, SiGe, SiC or SiO₂, and no other material's, passivant's or step's energy was checked. This stack's HSE06 barrier for electrons from Si₀.₂₅Ge₀.₇₅ into amorphous SiO₂, as a mean over its interfaces, is 0.81 eV (26%) under one laboratory's measurement. In 162 cases drawn at random, a wider search from another seed found a top over 0.1 eV lower in r²SCAN for 11, by up to 1.05 eV (65% of its barrier). In 124 cases, VASP's r²SCAN barrier on the same structures differed by 0.01 eV on average (0.9%). A site alone was relaxed once from the clean stack's structure, with no search for lower forms. ", "conventions": "The reaction energy is the end's less the start's. Each is this route's own local minimum, with the reactants or the products side by side, and their lowest form can lie well under it. Atoms keep their numbers in the clean stack, but for added ones and the site's own H, which follow those, and z runs across the layers. Each near atom is given in one periodic image, so a bond may cross the cell's edge. An IAO charge is an atom's charge in our DFT code's intrinsic atomic orbitals. This thin cell's gap is wider than the bulk's, so it can hold a carrier on atoms that it would leave in a thick layer.", "bonds_in_HSE06": {"broken": ["Ge3–H213", "Si10–H214", "Ge19–H214"], "formed": ["Si10–Ge19", "H213–H214"]}, "barrier_eV": {"HSE06": 1.42, "HISS": 1.67, "r²SCAN": 1.31}, "reverse_barrier_eV": {"HSE06": 0.73, "HISS": 0.87, "r²SCAN": 0.57}, "reaction_energy_eV": {"HSE06": 0.69, "HISS": 0.79, "r²SCAN": 0.74}, "eV over the neutral dangling bond alone, H₂ in the gas and a hole at the valence edge of Si₀.₂₅Ge₀.₇₅": {"start": {"HSE06": -0.2, "HISS": -0.46, "r²SCAN": -0.02}, "top": {"HSE06": 1.22, "HISS": 1.21, "r²SCAN": 1.3}, "end": {"HSE06": 0.49, "HISS": 0.34, "r²SCAN": 0.72}}, "agreement_of_the_functionals": {"spread_of_the_barrier": "0.36 eV, or 25% of HSE06's barrier", "all_give_the_reaction_energy_one_sign": true}, "paths": {"HSE06": {"distance_along_it_angstrom": [0.0, 0.93, 1.86, 3.21, 4.56, 5.62, 6.7], "uncorrected_energy_eV": [0.0, 0.31, 1.42, 0.82, 0.66, 0.66, 0.66], "lengths_angstrom": {"Ge3–H213": [1.53, 1.54, 1.75, 2.1, 2.11, 2.11, 2.11], "Si10–Ge19": [3.31, 3.11, 2.71, 2.5, 2.47, 2.47, 2.47], "Si10–H214": [1.63, 1.62, 2.02, 2.87, 3.58, 3.74, 3.71], "Ge11–H214": [3.11, 2.96, 2.73, 2.8, 3.53, 3.43, 3.62], "Ge19–H214": [1.77, 1.86, 2.08, 2.9, 3.88, 4.11, 4.0], "H213–H214": [3.19, 2.15, 1.01, 0.77, 0.77, 0.77, 0.77]}}, "r²SCAN": {"distance_along_it_angstrom": [0.0, 0.88, 1.85, 2.92, 3.96, 4.46, 5.27], "uncorrected_energy_eV": [0.0, 0.29, 1.33, 0.96, 0.75, 0.73, 0.71], "lengths_angstrom": {"Ge3–H213": [1.53, 1.53, 1.77, 2.11, 2.1, 2.13, 2.16], "Si10–Ge19": [3.31, 3.12, 2.72, 2.52, 2.48, 2.47, 2.47], "Si10–H214": [1.63, 1.61, 1.95, 2.69, 3.19, 3.36, 3.72], "Ge11–H214": [3.12, 2.97, 2.81, 2.81, 3.11, 3.33, 3.66], "Ge19–H214": [1.77, 1.88, 2.19, 2.73, 3.47, 3.75, 4.04], "H213–H214": [3.18, 2.19, 0.98, 0.77, 0.77, 0.77, 0.77]}}}, "hydrogen's_vibrations_in_r²SCAN": {"moving_atoms_with_all_others_held": ["H213", "H214"], "harmonic_modes_per_cm": {"start": [548, 572, 614, 742, 1573, 2102], "top": ["263i", 462, 881, 949, 1013, 1255], "end": [216, 238, 323, 486, 681, 4032]}, "zero_point_energy_to_add_eV": {"barrier": {"H": -0.099, "D": -0.07}, "reverse_barrier": {"H": -0.088, "D": -0.062}, "reaction_energy": {"H": -0.011, "D": -0.008}}}, "rates": {"about": "Estimates as (kT/h) exp(−barrier/kT), with any zero-point term above, and with no entropy or tunnelling. They are for atoms that already lie as at that end, so the supply of a reactant isn't in them. A barrier under 0.15 eV has none, nor has a path with no top between its ends, or an end that is held or that lies over a dip. The isotope ratio is from the harmonic partition functions of the modes above. An error of 0.1 eV is a factor of 18 at 125 °C, and of 6 at 400 °C.", "forward at 125 °C": {"log10_per_second": {"HSE06": -3.8, "HISS": -7.0, "r²SCAN": -2.4}, "spread_in_decades": 4.6, "rate_over_that_with_D_for_every_moving_H": 2.6}, "forward at 400 °C": {"log10_per_second": {"HSE06": 3.3, "HISS": 1.4, "r²SCAN": 4.1}, "spread_in_decades": 2.7, "rate_over_that_with_D_for_every_moving_H": 1.9}, "reverse at 125 °C": {"log10_per_second": {"HSE06": 4.8, "HISS": 3.0, "r²SCAN": 6.8}, "spread_in_decades": 3.8, "rate_over_that_with_D_for_every_moving_H": 3.7}, "reverse at 400 °C": {"log10_per_second": {"HSE06": 8.3, "HISS": 7.3, "r²SCAN": 9.5}, "spread_in_decades": 2.2, "rate_over_that_with_D_for_every_moving_H": 2.6}}, "electrons_in_HSE06": {"gap of Si₀.₂₅Ge₀.₇₅, eV": 0.83, "start": {"iao_charges": {"H213": -0.04, "H214": -0.13, "Ge3": 0.01, "Ge11": -0.11, "Ge19": 0.15}, "localised orbitals over the valence edge of Si₀.₂₅Ge₀.₇₅": [{"eV": 0.74, "spin": "both", "filling": 0.0, "largest_shares": {"Ge19": 0.21, "H214": 0.12, "Si10": 0.11, "Si40": 0.04}}]}, "top": {"iao_charges": {"H213": -0.04, "H214": 0.06, "Ge3": 0.08, "Ge11": -0.12, "Ge19": -0.04}, "localised orbitals over the valence edge of Si₀.₂₅Ge₀.₇₅": [{"eV": 0.22, "spin": "both", "filling": 0.0, "largest_shares": {"Ge3": 0.14, "H214": 0.11, "Ge19": 0.11, "Ge25": 0.08}}]}, "end": {"iao_charges": {"H213": 0.09, "H214": 0.06, "Ge3": 0.17, "Ge11": -0.12, "Ge19": -0.1}, "localised orbitals over the valence edge of Si₀.₂₅Ge₀.₇₅": [{"eV": 0.82, "spin": "both", "filling": 0.0, "largest_shares": {"Ge3": 0.25, "H214": 0.07, "H213": 0.06, "Ge12": 0.06}}]}}, "ends_in_HSE06": {"start": [{"atom": "H213", "bonds_angstrom": {"Ge3": 1.528}}, {"atom": "H214", "bonds_angstrom": {"Si10": 1.626, "Ge19": 1.767}, "bond_angles_degrees": [154.0]}, {"atom": "Ge3", "bonds_angstrom": {"H213": 1.528, "Si108": 2.343, "Ge12": 2.45, "Ge11": 2.477}, "bond_angles_degrees": [95.5, 106.5, 107.5, 108.6, 116.0, 120.7]}, {"atom": "Ge11", "bonds_angstrom": {"Si8": 2.404, "Ge19": 2.415, "Ge24": 2.467, "Ge3": 2.477}, "bond_angles_degrees": [99.1, 100.1, 106.3, 113.5, 113.7, 120.5]}, {"atom": "Ge19", "bonds_angstrom": {"H214": 1.767, "Si28": 2.384, "Ge11": 2.415, "Ge25": 2.454}, "bond_angles_degrees": [95.0, 100.3, 110.9, 113.5, 116.7, 117.0]}], "end": [{"atom": "H213", "bonds_angstrom": {"H214": 0.77}}, {"atom": "H214", "bonds_angstrom": {"H213": 0.77}}, {"atom": "Ge3", "bonds_angstrom": {"Si108": 2.345, "Ge12": 2.465, "Ge11": 2.467}, "bond_angles_degrees": [106.0, 114.8, 125.7]}, {"atom": "Ge11", "bonds_angstrom": {"Si8": 2.409, "Ge19": 2.437, "Ge3": 2.467, "Ge24": 2.48}, "bond_angles_degrees": [101.5, 105.9, 106.5, 113.3, 114.7, 114.8]}, {"atom": "Ge19", "bonds_angstrom": {"Si28": 2.403, "Ge11": 2.437, "Si10": 2.47, "Ge25": 2.495}, "bond_angles_degrees": [100.6, 108.2, 108.4, 109.3, 109.6, 119.2]}]}, "near_atoms_in_HSE06_angstrom": {"start": {"H214": [-0.01, 0.94, 0.91], "H213": [0.31, -1.16, -1.47], "Si10": [0.57, 2.23, 0.13], "Ge19": [-1.05, 0.13, 2.1], "O110": [1.33, 1.73, -1.23], "Ge3": [-0.66, -2.24, -1.0], "Ge11": [-2.32, -1.1, 0.45], "O111": [2.93, -0.25, -0.98], "O144": [-2.35, 1.83, -1.02], "Si1": [-1.42, 3.12, -0.72], "Si4": [2.77, 1.16, -1.78], "Si28": [0.59, -1.09, 3.33], "Si8": [-3.47, 0.71, -0.63], "Si15": [3.49, -1.23, 0.22], "O200": [-1.75, 0.0, -3.31], "Ge12": [0.56, -3.84, 0.39], "Ge18": [1.89, 3.22, 1.85], "Ge25": [-2.39, 1.76, 3.34], "O191": [2.72, 0.92, -3.39], "Si108": [-2.24, -3.15, -2.47], "O177": [0.51, 0.26, -4.58], "O207": [-4.11, 0.18, -2.03], "Si122": [-0.99, 0.8, -4.49], "Ge24": [-3.76, -2.41, 1.97], "O172": [-3.29, -2.06, -3.08], "O163": [-2.99, -4.04, -1.35], "O211": [-1.86, -4.14, -3.69]}, "top, those over 0.1 Å from the start": {"H214": [0.0, 0.0, 0.0], "H213": [0.08, -0.72, -0.71], "Si10": [0.45, 1.96, 0.19], "Ge19": [-0.86, 0.29, 1.87], "Ge3": [-0.82, -2.22, -0.81], "Ge11": [-2.45, -1.06, 0.6], "O144": [-2.45, 1.83, -1.06], "Ge18": [1.8, 3.13, 1.83], "Ge24": [-3.82, -2.44, 2.04]}, "end, those over 0.1 Å from the start": {"H214": [0.61, -1.23, -1.54], "H213": [0.03, -1.02, -2.01], "Si10": [0.41, 1.97, 0.32], "Ge19": [-0.75, 0.41, 1.84], "O110": [1.22, 1.48, -1.05], "Ge3": [-0.94, -2.46, -0.81], "Ge11": [-2.32, -0.95, 0.57], "O111": [2.97, -0.36, -1.03], "O144": [-2.43, 1.88, -1.13], "Si4": [2.67, 1.1, -1.7], "Si28": [0.56, -1.01, 3.28], "Ge12": [0.62, -3.88, 0.46], "Ge25": [-2.32, 1.72, 3.26], "O191": [2.62, 0.92, -3.33], "Si108": [-2.33, -3.18, -2.56], "O172": [-3.33, -2.08, -3.19]}}, "other_routes_in_r²SCAN": ["Its top lies 0.04 eV over the given one's.", "Its top lies 0.12 eV over the given one's."], "run_times": ["r²SCAN relaxation in our DFT code (212 atoms): 55 s on 16 vCPUs (AMD EPYC).", "r²SCAN single point with a search for lower states in our DFT code, 5 runs (211 to 213 atoms): 140 to 364 s each on 16 vCPUs (AMD EPYC, AMD EPYC 9755, Intel Xeon 6975P-C).", "sketches of the reaction's routes from a model of springs: 4 s on 2 vCPUs (AMD EPYC).", "searches for saddles and their ends with a learned potential, and not DFT (213 atoms): 32 s on one shared H100.", "r²SCAN single point in our DFT code, 3 runs (213 atoms): 50 to 69 s each on 16 vCPUs (AMD EPYC, Intel Xeon 6975P-C).", "r²SCAN relaxation of a reaction's end in our DFT code, 7 runs (211 to 213 atoms): 109 to 596 s each on 16 vCPUs (AMD EPYC, AMD EPYC 9755, Intel Xeon, Intel Xeon 6975P-C).", "r²SCAN elastic band in our DFT code, 3 runs (213 atoms): 1,267 to 1,788 s each on 16 vCPUs (AMD EPYC, Intel Xeon, Intel Xeon 6975P-C).", "HSE06 relaxation in our DFT code (212 atoms): 328 s on 16 vCPUs (AMD EPYC).", "HSE06 single point with a search for lower states in our DFT code, 2 runs (211 to 212 atoms): 38 to 40 s each on one H200.", "HSE06 relaxation of a reaction's end in our DFT code, 2 runs (213 atoms): 678 to 697 s each on 16 vCPUs (AMD EPYC 9755, Intel Xeon).", "HSE06 elastic band in our DFT code (213 atoms): 3,541 s on 32 vCPUs (Intel Xeon).", "HSE06 single point with a search for lower states in our DFT code, 3 runs (213 atoms): 586 to 1,645 s each on 32 vCPUs (AMD EPYC, AMD EPYC 9755).", "HSE06 relaxation of a reaction's end in our DFT code (211 atoms): 26 s on one H200.", "HISS single point with a search for lower states in our DFT code, 3 runs (213 atoms): 1,277 to 2,803 s each on 32 vCPUs (AMD EPYC 9755, Intel Xeon).", "HISS single point with a search for lower states in our DFT code (212 atoms): 64 s on one H100.", "HISS single point with a search for lower states in our DFT code (211 atoms): 66 s on one H200.", "r²SCAN displacements of hydrogen in our DFT code, 3 runs (213 atoms): 389 to 716 s each on 16 vCPUs (AMD EPYC 9R45, Intel Xeon 6975P-C)."]}